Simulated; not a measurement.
{"formula": "Ba2RuO4", "space_group": "I4/mmm", "property": "surface energy and work function", "of": {"face": "(1 0 1)", "terminations": ["O, with Ba at 0.56 Å beneath it as cut", "Ba, with O at 0.77 Å beneath it as cut"]}, "method": {"name": "r²SCAN on a slab", "program": "dft", "known_error": "In our r²SCAN tests on four faces of Fe and Ni, work functions were 0.25 to 1.0 eV too low, and Fe's mean surface energy matched measurement; other magnets' are untested."}, "notes": ["The slab was started in the crystal's magnetic order, and no other was tried at the face.", "The surface stress is rough: in our test on one face of a metal, it went from 0.8 to 1.9 N/m with the mesh and the thickness.", "The moments are sizes, for each element's outermost atoms, however deep those lie. Each is within a sphere whose radius is about 0.4 of its atom's shortest bond, so a change in that bond at the face changes the value by that alone.", "The cut breaks 28.6 Ba–O (2.79 to 2.83 Å) and 3.6 Ru–O (2.00 Å) bonds per nm², for the two new faces together.", "The slab's two sides differ, so its energy and stress are their means, and any pair of numbers is in the order of the terminations.", "The slab is bare and stoichiometric. A learned potential (PET-OMat) chose its cut and starting positions, from which r²SCAN relaxed it, with its middle held. A reconstruction may have been missed, and no other thickness was tried.", "The remaining notes are on the crystal's structure and ground state.", "Without a U, r²SCAN can turn an insulating oxide or halide with moments into a metal.", "r²SCAN can give a metal moments that are too large, or that the real one lacks, and can choose the wrong order."], "caution": "The crystal's structure or ground state is in some doubt; see the notes after the results.", "structure": {"cell": {"a": 4.002, "c": 13.385}, "sites": [["Ba", "4e", 0, 0, 0.3549], ["Ru", "2a", 0, 0, 0], ["O", "4c", 0, 0.5, 0], ["O", "4e", 0, 0, 0.1531]], "relaxed_in": "r²SCAN", "starting_structure": "a calculated one from the Materials Project", "slab": {"atoms": 21, "thickness_A": 11.5, "surface_cell": {"a": 4.0, "b": 7.27, "gamma": 106.0}}}, "values": {"mean_surface_energy_J_per_m2": 1.12, "work_function_eV": [3.2, 1.86], "mean_tensile_surface_stress_averaged_over_directions_N_per_m": 1.8, "outer_atoms_move_out_from_slab_middle_A": [{"O": -0.08}, {"Ba": -0.1}], "moment_within_spheres_of_topmost_atoms_μB": [{"Ru": 1.35}, {"Ru": 1.53}], "their_moment_within_spheres_in_the_crystal_μB": [{"Ru": 1.14}, {"Ru": 1.14}]}, "ground_state": {"method": "r²SCAN", "program": "dft", "energy_above_hull_meV_per_atom": 0, "magnetic_order": "ferromagnetic", "kind_of_order_is_decided_in_this_method": false}, "notes_on_the_results": {"notes": ["Another cut of this face gives 1.04 J/m², as the mean of its two sides.", "Another cut of this face gives 1.08 J/m².", "The remaining notes are on the crystal's structure and ground state.", "The magnetic order is undecided, since the lowest states are too close to rank with confidence.", "The ground state leaves out spin–orbit coupling, which is strong on Ru, and can change or remove the moments, and with them the order and any gap."]}, "run_times": {"this_property": ["The learned potential PET-OMat, first guess at the structure, which DFT may not use (7 atoms): 13 s on 4 vCPUs (AMD EPYC).", "The learned potential PET-OMat, screening and relaxations of candidate slabs, 3 runs (at most 96 atoms): from 69 s (1 face) to 3.6 min (13 faces) on 16 vCPUs (AMD EPYC), summing to 6.7 min.", "r²SCAN relaxation in a fixed cell (14 atoms, 81 k-points, spin-polarised, cell with vacuum, 5 steps): 22 s on 16 vCPUs (AMD EPYC).", "r²SCAN single point, 2 runs (spin-polarised): 50 s (7 atoms, 1,960 k-points) and 63 s (14 atoms, 196 k-points, cell with vacuum) on 4 vCPUs.", "r²SCAN relaxation in a fixed cell, 4 runs (spin-polarised, cell with vacuum): from 78 s (21 atoms, 45 k-points, 7 steps) to 3.5 min (42 atoms, 25 k-points, 7 steps) on 16 vCPUs (AMD EPYC), summing to 8.1 min.", "r²SCAN single point, 7 runs (spin-polarised): from 34 s (7 atoms, 2,300 k-points) to 3.2 min (42 atoms, 56 k-points, cell with vacuum) on 16 vCPUs (AMD EPYC), summing to 12 min.", "Together these used 7.5 vCPU-hours.", "These runs were for 5 cuts of its faces together."]}}